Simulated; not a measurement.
{"formula": "C11H15N3O6", "space_group": "P-1", "property": "effective masses", "method": {"name": "r²SCAN+rVV10 without spin–orbit coupling or phonons, as the bare bands' conductivity masses, averaged over each edge's carriers at 300 K", "program": "The DFT code and BoltzTraP2 26.3.1"}, "notes": ["A carrier's mass is the harmonic mean over directions.", "The distance to the next band is the least at one k-point, among the states within 0.1 eV of the edge.", "A density-of-states mass gives the effective density of states at 300 K, and can lie under the conductivity mass where a band isn't parabolic.", "Values are capped at 50 mₑ. A heavier mass is only rough, and the interpolation's noise can make it far too light.", "Coordinates of k are in the reciprocal axes of the conventional cell."], "caution": "The crystal's structure or ground state is in some doubt; see the notes after the results.", "structure": {"cell": {"a": 6.86, "b": 8.056, "c": 11.199, "alpha": 90.05, "beta": 85.92, "gamma": 80.09}, "sites": [["C", "2i", 0.0704, 0.29, 0.4232], ["C", "2i", 0.0789, 0.8077, 0.3911], ["C", "2i", 0.0772, 0.7792, 0.5134], ["C", "2i", 0.0709, 0.2402, 0.6705], ["C", "2i", 0.1782, 0.5974, 0.069], ["C", "2i", 0.2221, 0.3322, 0.4853], ["C", "2i", 0.2213, 0.3102, 0.6092], ["C", "2i", 0.3314, 0.6806, 0.0871], ["C", "2i", 0.3556, 0.3939, 0.8064], ["C", "2i", 0.3837, 0.3658, 0.6712], ["C", "2i", 0.3893, 0.4273, 0.1634], ["H", "2i", 0.0646, 0.31, 0.328], ["H", "2i", 0.0452, 0.641, 0.0241], ["H", "2i", 0.0707, 0.2197, 0.7658], ["H", "2i", 0.1082, 0.9539, 0.8773], ["H", "2i", 0.1432, 0.2396, 0.1233], ["H", "2i", 0.1977, 0.8609, 0.3456], ["H", "2i", 0.1921, 0.0444, 0.9808], ["H", "2i", 0.2384, 0.0708, 0.1804], ["H", "2i", 0.2339, 0.4999, 0.8251], ["H", "2i", 0.3389, 0.388, 0.4397], ["H", "2i", 0.3134, 0.2839, 0.8511], ["H", "2i", 0.3592, 0.8035, 0.0612], ["H", "2i", 0.4296, 0.9973, 0.7968], ["H", "2i", 0.4661, 0.319, 0.2078], ["H", "2i", 0.4807, 0.0268, 0.3344], ["O", "2i", 0.1332, 0.118, 0.1287], ["O", "2i", 0.2204, 0.0062, 0.897], ["O", "2i", 0.2631, 0.7577, 0.6776], ["O", "2i", 0.3434, 0.9158, 0.5327], ["O", "2i", 0.4521, 0.9918, 0.2556], ["O", "2i", 0.4689, 0.6037, 0.3848], ["N", "2i", 0.2156, 0.4387, 0.1172], ["N", "2i", 0.2391, 0.8203, 0.5786], ["N", "2i", 0.4657, 0.5701, 0.1464]], "relaxed_in": "r²SCAN+rVV10", "starting_structure": "a measured one from the Crystallography Open Database"}, "values": {"electron_mass_mₑ": 35, "electron_masses_by_direction_mₑ": {"at 8° from [1−10]": 16, "at 2° from [110]": "over 50", "normal to the ab plane": "over 50"}, "electron_density_of_states_mass_mₑ": 15, "effective_density_of_conduction_states_at_300_K_per_cm3": 1.4e+21, "conduction_bottom_at": "near k = (−0.07, 0.31, 0.43)", "distance_to_the_next_conduction_band_eV": 0.01, "hole_mass_mₑ": "over 50", "hole_masses_by_direction_mₑ": {"at 28° from the normal to the bc plane": "over 50", "at 6° from [101]": "over 50", "at 5° from b": "over 50"}, "hole_density_of_states_mass_mₑ": 17, "effective_density_of_valence_states_at_300_K_per_cm3": 1.8e+21, "valence_top_at": "Γ", "distance_to_the_next_valence_band_eV": 0.58}, "ground_state": {"method": "r²SCAN+rVV10", "program": "dft", "energy_above_hull_meV_per_atom": 281, "magnetic_order": "none"}, "notes_on_the_results": {"notes": ["Electrons, whose edge lies at a point near k = (−0.07, 0.31, 0.43): 15.7 mₑ at 8° from [1−10], 50 at 2° from [110] and 570 normal to the ab plane, with a harmonic mean of 35.1. Their density-of-states mass, with all bands and valleys, is 14.6 mₑ. At the edge's own wavevector, the next band lies 0.16 eV higher. Among the states within 0.1 eV of the edge, that vertical distance falls to about 0.01 eV.", "Holes, whose edge lies at Γ: 62 mₑ at 28° from the normal to the bc plane, 170 at 6° from [101] and 680 at 5° from b, with a harmonic mean of 130. Their density-of-states mass, with all bands and valleys, is 17.3 mₑ. At the edge's own wavevector, the next band lies 0.65 eV lower. Among the states within 0.1 eV of the edge, that vertical distance falls to about 0.58 eV.", "The remaining notes are on the crystal's structure and ground state.", "Its volume ends 10% smaller than in the measured structure from which it began. The calculation leaves out thermal and zero-point expansion.", "In our tests on crystals of molecules, so narrow a gap in r²SCAN+rVV10 was typically 25 to 40% narrower than HSE06's, which may itself be too narrow."], "on_the_method": {"known_error": "We have no test on crystals of molecules or on bands as narrow as its electrons' and holes', whose masses depend strongly on the functional, and whose real carriers often hop as small polarons."}}, "run_times": {"this_property": ["r²SCAN+rVV10 single point with band energies, 5 runs (70 atoms, 18 k-points): from 9 s (bands at 1 k-point) to 74 s (bands at 320 k-points) on 16 vCPUs (Intel Xeon), summing to 3.3 min.", "BoltzTraP2, band interpolation and Boltzmann transport (70 atoms, 3 bands, 113 irreducible k-points): 3 s on 4 vCPUs (AMD EPYC).", "Together these used 52 vCPU-minutes."]}}